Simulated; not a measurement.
{"formula": "Rb2HgNiF6", "space_group": "Fm-3m", "property": "altermagnetism and spin splitting", "method": {"name": "r²SCAN+U (U = 2.4 eV on Ni)", "program": "dft", "known_error": "Its classing of a given order agreed with a second analysis for all 137 antiferromagnets in our tests, so it is as sure as the calculated order and structure."}, "notes": ["The values leave out spin–orbit coupling.", "The remaining notes are on the crystal's structure and ground state.", "In our tests on five chlorides and bromides, the gap in r²SCAN with a U was up to 1.5 eV too narrow. We have tested no fluoride, whose gap may be several eV too narrow.", "r²SCAN+U can choose the wrong magnetic order, or give one to a crystal that really has none."], "structure": {"cell": {"a": 8.587}, "sites": [["Rb", "8c", 0.25, 0.25, 0.25], ["Hg", "4a", 0, 0, 0], ["Ni", "4b", 0.5, 0.5, 0.5], ["F", "24e", 0.2663, 0, 0]], "relaxed_in": "r²SCAN+U (U = 2.4 eV on Ni)", "starting_structure": "a calculated one from the Alexandria database"}, "values": {"is_altermagnet": false, "largest_spin_moment_within_a_sphere_μB": 1.73}, "ground_state": {"method": "r²SCAN+U", "program": "dft", "energy_above_hull_meV_per_atom": 0, "magnetic_order": "antiferromagnetic"}, "notes_on_the_results": {"notes": ["In the calculated order, spins are opposed in 2/3 of the Ni–Ni pairs at 6.07 Å and in none at 8.59 Å. The real crystal's pattern can be another.", "It isn't an altermagnet, since a translation takes one spin's atoms to the other's, which makes the two spins' bands the same at every k-point. None of the orders that were searched is one."]}}